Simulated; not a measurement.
{"formula": "Cu9O2(PO4)4(OH)2", "space_group": "P-1", "property": "relaxed structure and formation energy", "method": {"name": "r²SCAN", "program": "dft", "known_error": "On oxides and halides in our tests, it missed measured formation enthalpies by 0.07 eV per atom and volumes by 1% on average. Its competing phases and elements may have used any of our builds. Put on one zero, their energies agreed within 0.13 meV per atom in nine of ten, but about one magnetic run in fifty ended in another state."}, "notes": ["The hull is built from a list of measured and predicted phases of these elements, in the same method. Most of those were relaxed by a learned potential and then loosely by DFT, which in a few left the potential's cell as it was.", "In our tests the cohesive energies of 22 transition metals missed by 0.4 eV per atom on average, and a compound carries its elements' errors in proportion.", "A label such as Cu1 counts that element's sites, in the structure's order.", "The formation energy is relative to fcc Cu, H₂ molecules, black P (measured enthalpies usually start from red P or else from white P, which lies higher) and O₂ molecules.", "Our list of phases has no other structure of this formula, so none was compared.", "Its gap is called direct or indirect in the zone of the magnetic cell, which is twice as large as the crystal's primitive cell and folds its bands.", "r²SCAN can choose the wrong magnetic order, or give one to a crystal that really has none."], "caution": "Some of these results are doubtful; see the notes after them.", "values": {"formation_energy_eV_per_atom": -1.476, "energy_above_hull_meV_per_atom": 0, "cohesive_energy_eV_per_atom": 4.62, "band_gap_eV": 1.17, "gap_is_direct": false, "least_direct_gap_eV": 1.2, "density_g_per_cm3": 4.5, "volume_Å3_per_atom": 10.74, "magnetic_order": "antiferromagnetic", "kind_of_order_is_decided_in_this_method": true, "net_moment_μB_per_formula_unit": 0.0, "dimensions_of_bonding": 3, "is_polar": false, "nearest_neighbours_Å": {"H–O": 0.99, "P–O": 1.53, "Cu–O": 1.91}, "neighbours": {"Cu1": "4 O (2 at 1.93 and 2 at 1.95 Å) [CuO₄ square]", "Cu2 and Cu5": "5 O at 1.93 to 2.23 Å", "Cu3 and Cu4": "5 O (4 at 1.91 to 2.04 and 1 at 2.36 to 2.39 Å)", "H": "1 O at 0.99 Å, facing 1 O at 1.68 Å (O–H···O 169°)", "P1 and P2": "4 O at 1.53 to 1.56 Å", "O1": "1 P at 1.55 Å and 1 Cu at 1.95 Å (P–O–Cu 121°)", "O2, O3, O8 and O10": "1 P at 1.54 to 1.56 Å and 2 Cu at 1.94 to 2.19 Å", "O4": "4 Cu (1 at 1.91, 1 at 1.93 and 2 at 1.95 Å)", "O5": "1 H at 0.99 Å and 3 Cu (1 at 1.97, 1 at 1.99 and 1 at 2.00 Å)", "O6, O7 and O9": "1 P at 1.53 to 1.54 Å and 2 Cu (1 at 1.93 to 1.94 and 1 at 2.23 to 2.39 Å)"}, "shortest_distances_of_other_pairs_Å": {"Cu–Cu": 2.82}, "lowest_mixture_of_other_formulas": [{"formula": "Cu2(PO4)(OH)", "space_group": "Pnnm", "share_of_atoms": 0.514, "formation_energy_eV_per_atom": -1.47, "structure_is_from": "the Materials Project"}, {"formula": "Cu3(PO4)2", "space_group": "P-1", "share_of_atoms": 0.371, "formation_energy_eV_per_atom": -1.667, "structure_is_from": "the Materials Project"}, {"formula": "CuO", "space_group": "C2/c", "share_of_atoms": 0.114, "formation_energy_eV_per_atom": -0.771, "structure_is_from": "the Materials Project"}], "energy_above_that_mixture_meV_per_atom": -13}, "measured": ["Measured at 297 K: a = 5.934 Å, b = 8.166 Å, c = 8.845 Å, α = 113.57°, β = 102.54° and γ = 94.37° (Yamashita et al., Acta Crystallographica C, 1995; COD 2003830). The relaxed volume is 0.3% smaller. In the measured cell, the relaxed fractional coordinates put every atom but H within 0.04 Å of its measured place, and every H within 0.21 Å. A measured place of H is often rough, above all where it was found with X-rays, which hardly see H and put it too near the atom that it is bonded to.", "Measured: volume 10.77 Å³/atom (297 K, diffraction)."], "structure": {"cell": {"a": 5.91, "b": 8.181, "c": 8.83, "alpha": 113.6, "beta": 102.41, "gamma": 94.3}, "sites": [["Cu", "1a", 0, 0, 0], ["Cu", "2i", 0.0296, 0.3234, 0.3584], ["Cu", "2i", 0.1784, 0.3962, 0.0526], ["Cu", "2i", 0.3184, 0.2175, 0.6795], ["Cu", "2i", 0.4352, 0.1804, 0.2895], ["H", "2i", 0.1304, 0.0432, 0.3777], ["P", "2i", 0.1995, 0.7532, 0.4067], ["P", "2i", 0.3373, 0.7276, 0.9693], ["O", "2i", 0.0081, 0.8267, 0.3155], ["O", "2i", 0.0819, 0.5981, 0.437], ["O", "2i", 0.1527, 0.5672, 0.9456], ["O", "2i", 0.1648, 0.2422, 0.1665], ["O", "2i", 0.2221, 0.1687, 0.4335], ["O", "2i", 0.2733, 0.9089, 0.0763], ["O", "2i", 0.3314, 0.9059, 0.584], ["O", "2i", 0.3327, 0.7103, 0.7888], ["O", "2i", 0.3671, 0.6744, 0.296], ["O", "2i", 0.415, 0.284, 0.9364]], "relaxed_in": "r²SCAN", "before_relaxation": {"source": "a measured one from the Crystallography Open Database", "space_group": "P-1", "cell": {"a": 5.934, "b": 8.166, "c": 8.845, "alpha": 113.57, "beta": 102.54, "gamma": 94.37}, "sites": [["Cu", "1a", 0, 0, 0], ["Cu", "2i", 0.0283, 0.3242, 0.358], ["Cu", "2i", 0.1797, 0.3984, 0.0544], ["Cu", "2i", 0.3184, 0.2167, 0.6792], ["Cu", "2i", 0.4349, 0.178, 0.2874], ["H", "2i", 0.145, 0.053, 0.404], ["P", "2i", 0.1992, 0.7529, 0.4065], ["P", "2i", 0.3377, 0.728, 0.9706], ["O", "2i", 0.009, 0.8231, 0.313], ["O", "2i", 0.0864, 0.5974, 0.4391], ["O", "2i", 0.1543, 0.5672, 0.9451], ["O", "2i", 0.1643, 0.2416, 0.1666], ["O", "2i", 0.2202, 0.1691, 0.4338], ["O", "2i", 0.2745, 0.9112, 0.0789], ["O", "2i", 0.3317, 0.9059, 0.5813], ["O", "2i", 0.3341, 0.7128, 0.7918], ["O", "2i", 0.3674, 0.6726, 0.2956], ["O", "2i", 0.4146, 0.2827, 0.9343]]}}, "notes_on_the_results": {"notes": ["DFT reaches this structure both by itself and after a learned potential has taken the relaxation's first steps. No distortion of lower symmetry was looked for, except any that an order of spins or orbitals brings, so the crystal may be unstable against one.", "Through its 4 to 5 O, each Cu shares edges with 0 to 2 Cu, and corners with 4 to 5 Cu (Cu–O–Cu 109 to 127°) and 2 to 4 P. Through its 4 O, P1 shares corners with 7 Cu. Through its 4 O, P2 shares corners with 8 Cu.", "The relaxed crystal is itself among the listed phases, one from the Materials Project, and the Materials Project or the COD lists a sample in its space group.", "Without a U, the gap in r²SCAN of a compound with moments on an open d shell can be several times too narrow."]}, "run_times": {"relaxation_and_ground_state": ["The learned potential PET-MAD, first guess at the structure, which DFT may not use (35 atoms): 15 s on 4 vCPUs (AMD EPYC).", "r²SCAN single point, 77 runs: from 11 s (35 atoms, 54 k-points, light settings) to 67 s (70 atoms, 56 k-points, spin-polarised) on 16 vCPUs (AMD EPYC), summing to 35 min.", "r²SCAN relaxation, 4 runs (spin-polarised): from 28 s (35 atoms, 36 k-points, 6 steps) to 50 s (70 atoms, 16 k-points, 5 steps) on 16 vCPUs (AMD EPYC), summing to 2.9 min.", "r²SCAN single point with band energies, 2 runs (70 atoms, 56 k-points, spin-polarised): 2.2 min (bands at 44 k-points) and 2.7 min (bands at 73 k-points) on 16 vCPUs (AMD EPYC).", "Together these used 11 vCPU-hours."]}}